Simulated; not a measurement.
{"formula": "Ca2GaSbP", "space_group": "P2_1/m", "property": "orbital make-up of the electronic states", "method": {"name": "r²SCAN+rVV10, with Löwdin's projections of the states", "program": "our DFT code", "known_error": "In our tests on 61 crystals, our DFT code and VASP agreed within 0.05 eV on a centre and 1 point on a share nine times in ten, but another choice of orbitals often changes a share by 10 to 60% of itself, and typically moves a centre by 0.1 eV, or by 0.3 for an early metal's d and 0.7 for a metal's p."}, "notes": ["Our DFT code projects the states on free atoms' orbitals, made orthogonal by Löwdin's method, and our own script averages over energy, so counts and shares are approximate.", "A shell's centre is the mean energy of the middle 80% of its filled states, over all its element's atoms, and its marks are the means around their 10% and 90% points. Its count includes its share of the bonds, so a formally empty shell has one too.", "Energies are from the Fermi level, and states are counted down to −17 eV. A shell may have gaps between its marks, so its centre is a mean and needn't be a level. Weight in a distant band can pull a mark far out, and the centre too.", "Densities of states are of both spins, and are converged to about 5%, except beside narrow peaks and in dips. Those at the Fermi level are averaged over about 0.1 eV, so beside a steep edge they take in its tail.", "The rest of the states lies in shells that aren't named, such as most elements' outer s, or in no orbital, as between the atoms. Most metals' empty p shells aren't projected on, so their neighbours' counts and shares take in part of that weight.", "The empty d shell of Ca is projected on for the shares, and not for the counts.", "The d shell of Ca is wide enough to take in part of the neighbours' states, so its weight at the Fermi level can be too high.", "These states are calculated without spin–orbit coupling, which would split Sb 5p."], "values": {"filled_shells": {"Ga 4s": {"electrons_per_atom": 1.2, "centre_eV": -7.27, "lower_mark_eV": -11.0, "upper_mark_eV": -3.2}, "Ga 4p": {"electrons_per_atom": 2.4, "centre_eV": null, "lower_mark_eV": null, "upper_mark_eV": -0.5}, "Sb 5s": {"electrons_per_atom": 1.6, "centre_eV": -9.45, "lower_mark_eV": -10.9, "upper_mark_eV": -5.1}, "Sb 5p": {"electrons_per_atom": 4.0, "centre_eV": -2.65, "lower_mark_eV": -5.3, "upper_mark_eV": -1.3}, "P 3p": {"electrons_per_atom": 4.6, "centre_eV": -2.61, "lower_mark_eV": -4.6, "upper_mark_eV": -1.4}}, "states_at_the_fermi_level_per_eV_per_atom": 0.38, "mean_states_per_eV_per_atom_in_ranges_from_the_fermi_level": {"−1.5 to 0 eV": 0.24, "−0.3 to 0 eV": 0.41, "0 to 0.3 eV": 0.26, "0 to 1.5 eV": 0.26}, "shares_at_the_fermi_level_percent": {"Ca 3d": 29, "Ga 4p": 27, "Sb 5p": 20, "P 3p": 10, "Ga 4s": 5, "Sb 5s": 1, "the rest": 8}, "states_at_the_fermi_level_per_eV_per_atom_of_its_element": {"Ca 3d": 0.28, "Ga 4s": 0.088, "Ga 4p": 0.52, "Sb 5s": 0.02, "Sb 5p": 0.38, "P 3p": 0.19}}, "structure": {"cell": {"a": 7.174, "b": 4.201, "c": 9.226, "beta": 106.69}, "sites": [["Ca", "2e", 0.2109, 0.25, 0.3914], ["Ca", "2e", 0.2184, 0.25, 0.9774], ["Ga", "2e", 0.4959, 0.25, 0.7846], ["Sb", "2e", 0.7281, 0.25, 0.3238], ["P", "2e", 0.8241, 0.25, 0.8186]], "relaxed_in": "r²SCAN+rVV10", "starting_structure": "a calculated one from the Alexandria database"}, "ground_state": {"method": "r²SCAN+rVV10", "program": "our DFT code", "energy_above_hull_meV_per_atom": 120, "magnetic_order": "none"}, "notes_on_the_results": {"notes": ["Part of Ga 4p lies far down, among the s bands, which pull its lower mark down to −10.0 eV, and can pull its centre too, which comes out at −3.89 eV, so neither is given as a value.", "Within 1.5 eV of the Fermi level the density of states, per eV and atom and averaged over about 0.1 eV, is highest (0.67) at the lower end of that range. Within 1.5 eV of the Fermi level it is lowest (0.033) at −0.80 eV."]}, "run_times": {"this_property": ["Our DFT code, r²SCAN+rVV10 single point with density of states, 2 runs (10 atoms, 180 k-points, 1,280-point k-mesh for the density of states): 30 to 32 s each on 16 vCPUs (AMD EPYC).", "Of these, the runs added for the analysis of the shells (methods run: r²SCAN+rVV10) used 8.0 vCPU-minutes.", "Of these, the runs added for the analysis of the Fermi level (methods run: r²SCAN+rVV10) used 8.5 vCPU-minutes.", "A calculation may also rest on runs that weren't added for it."]}}